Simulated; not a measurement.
{"formula": "InV3O8", "space_group": "P1", "property": "dielectric response", "method": {"name": "r²SCAN+U (U = 1 eV on V) finite displacements for the vibrations and the Born charges, by forces and Berry phases, and HSE06 perturbation theory for the electronic permittivity, at 0 K, in its magnetic order", "program": "dft", "known_error": "In our tests of this method on magnetic insulators in which HSE06 gave a value, most of them with a U, the electronic permittivity was typically 5% from the measured one (12 crystals, whose mean errors reached 10%), and the static one typically 7% (15, many measured at room temperature, whose mean errors reached 21%)."}, "notes": ["Perturbation theory here doesn't take r²SCAN with spin, so the electronic permittivity is HSE06's, on the same structure.", "The indices and the reflectance, at normal incidence, hold well below the gap and above the vibrations, and the polarisability is by Clausius and Mossotti's relation. A single permittivity is a mean over directions, and the single index and the reflectance follow from the mean electronic permittivity. The principal indices are listed lowest first, and the birefringence is their spread.", "Tensors have x along a and y in the plane of a and b, and a Born tensor is that of the atom at its site's listed position, with a row for each direction of the field. An element's sites are numbered in the structure's order.", "The listed frequencies are harmonic, at Γ and transverse, with each degenerate set given once. Stability away from Γ wasn't calculated.", "The static permittivity is for a cell that keeps its shape, so it leaves out any part from a piezoelectric strain.", "The remaining notes are on the crystal's structure and ground state.", "r²SCAN+U can choose the wrong magnetic order, or give one to a crystal that really has none.", "A U can give moments to a compound with one d electron that really has none, as it does the metal SrVO₃, and VO₂, whose ions really pair."], "caution": "Some of these results are doubtful; see the notes after them.", "structure": {"cell": {"a": 3.83, "b": 6.372, "c": 6.669, "alpha": 73.95, "beta": 89.73, "gamma": 72.76}, "sites": [["In", "1a", 0, 0, 0], ["V", "1a", 0.6109, 0.7723, 0.4014], ["V", "1a", 0.6499, 0.596, 0.9682], ["V", "1a", 0.9169, 0.167, 0.4214], ["O", "1a", 0.0674, 0.8628, 0.3628], ["O", "1a", 0.1934, 0.6276, 0.997], ["O", "1a", 0.4476, 0.1055, 0.3828], ["O", "1a", 0.565, 0.8722, 0.0656], ["O", "1a", 0.6637, 0.6689, 0.7095], ["O", "1a", 0.7458, 0.5009, 0.3748], ["O", "1a", 0.8506, 0.304, 0.0768], ["O", "1a", 0.9428, 0.1143, 0.6791]], "relaxed_in": "r²SCAN+U (U = 1 eV on V)", "starting_structure": "a calculated one from the Alexandria database"}, "values": {"static_permittivity": 15.2, "electronic_permittivity": 4.96, "ionic_permittivity": 10.3, "refractive_index": 2.23, "principal_refractive_indices": [2.146, 2.198, 2.332], "birefringence": 0.186, "reflectance_below_the_gap": 0.145, "electronic_polarisability_Å3_per_formula_unit": 20.2, "static_permittivity_tensor": [[16.9, -2.8, -0.9], [-2.8, 14.3, 0.9], [-0.9, 0.9, 14.5]], "electronic_permittivity_tensor": [[4.81, -0.23, -0.13], [-0.23, 5.35, 0.04], [-0.13, 0.04, 4.72]], "born_charges_e": [{"site": "In", "mean": 3.75, "tensor": [[3.16, -0.62, 0.02], [-0.04, 4.07, 0.12], [0.01, -0.09, 4.01]]}, {"site": "V1", "mean": 4.53, "tensor": [[4.22, -0.1, -0.17], [-0.03, 5.35, 0.31], [0.02, 0.51, 4.02]]}, {"site": "V2", "mean": 5.09, "tensor": [[6.06, -0.67, -0.59], [-1.29, 4.44, -0.1], [-0.8, -0.53, 4.77]]}, {"site": "V3", "mean": 4.47, "tensor": [[4.89, -0.02, 0.17], [-0.01, 3.83, -0.16], [0.02, 0.47, 4.69]]}, {"site": "O1", "mean": -2.54, "tensor": [[-3.61, 0.11, 0.05], [0.03, -2.54, -0.44], [0, -0.27, -1.47]]}, {"site": "O2", "mean": -2.37, "tensor": [[-4.8, 0.79, 0.3], [0.98, -1.45, -0.22], [0.7, -0.28, -0.84]]}, {"site": "O3", "mean": -2.8, "tensor": [[-4.14, -0.02, -0.01], [-0.01, -3.14, 0.08], [0, 0.08, -1.13]]}, {"site": "O4", "mean": -2.32, "tensor": [[-2.2, 0.02, 0.03], [-0.05, -2.45, -0.43], [-0.04, -0.51, -2.32]]}, {"site": "O5", "mean": -1.74, "tensor": [[-0.85, -0.09, 0.54], [0.04, -0.52, -0.09], [0.34, 0.06, -3.84]]}, {"site": "O6", "mean": -1.64, "tensor": [[-0.67, 0.08, 0.06], [-0.02, -2.64, -0.41], [-0.04, -0.7, -1.62]]}, {"site": "O7", "mean": -2.42, "tensor": [[-1.07, 0.47, -0.23], [0.37, -3.91, 0.96], [-0.19, 1.48, -2.27]]}, {"site": "O8", "mean": -2.0, "tensor": [[-1.0, 0.04, -0.17], [0.02, -1.03, 0.39], [-0.02, -0.22, -3.98]]}], "infrared_active_frequencies_cm-1": [111, 123, 135, 166, 174, 188, 212, 217, 224, 247, 256, 294, 296, 316, 332, 339, 355, 367, 408, 415, 421, 455, 465, 479, 509, 522, 608, 631, 719, 731, 818, 877, 952], "permittivity_that_each_adds": [0.04, 0.16, 0.38, 0.03, 0.06, 0.59, 0.23, 1.06, 1.0, 0.17, 0.66, 0.11, 0.14, 0.62, 0.13, 0.24, 0.05, 0.14, 0.51, 1.45, 0.08, 0.2, 0.54, 0.08, 0.06, 0.32, 0.33, 0.27, 0.1, 0.04, 0.25, 0.07, 0.14], "other_optical_frequencies_cm-1": [], "highest_polar_longitudinal_frequency_cm-1": 1025}, "ground_state": {"method": "r²SCAN+U", "program": "dft", "energy_above_hull_meV_per_atom": 88, "magnetic_order": "ferromagnetic", "kind_of_order_is_decided_in_this_method": false}, "notes_on_the_results": {"notes": ["Of the 10.3 that the ions add to the mean permittivity, 1.45 comes from the vibration at 415 cm⁻¹ (kinetic energy 83% O and 17% V), 1.06 from that at 217 cm⁻¹ (58% O and 35% V) and 1.00 from that at 224 cm⁻¹ (52% O and 43% V). The lowest vibration that adds 0.1 or more is at 123 cm⁻¹ (38% V, 37% In and 25% O), and adds 0.16. The polar vibrations' mean frequency, weighted by what each adds and taken over inverse squares, is 265 cm⁻¹.", "The lowest optical vibration's kinetic energy is 42% V, 33% In and 25% O, and the highest one's 84% O and 16% V.", "Where the gap without exact exchange is narrow or closed, as it is here, HSE06's electronic permittivity can be far off.", "For comparison, the crystal was relaxed again and calculated wholly in PBEsol, with a U of 2.4 eV on V. Its volume there is 0.5% smaller. Its gap on the k-mesh is then 0.97 eV. That gives a mean electronic permittivity of 6.74 and a static one of 17.2, with the lowest vibration at 108 cm⁻¹. That relaxation, and any run in PBEsol with phonons or Berry phases, count in this record's times, but not in its values.", "The remaining notes are on the crystal's structure and ground state.", "The crystal's relaxation began in space group Cm with 12 atoms in the primitive cell, and didn't keep that symmetry."]}, "run_times": {"this_property": ["r²SCAN+U finite-difference Γ-point phonons with their ground state (12 atoms, 160 k-points, spin-polarised): 15 min on 16 vCPUs (Intel Xeon 6975P-C).", "r²SCAN+U single point with Berry-phase polarisation, 41 runs (12 atoms, 360 k-points, spin-polarised): 62 s to 4.6 min each on 4 vCPUs, summing to 1.7 h.", "r²SCAN+U single point with Berry-phase polarisation, 29 runs (12 atoms, 360 k-points, spin-polarised): 25 to 68 s each on 16 vCPUs, summing to 18 min.", "r²SCAN+U single point with Berry-phase polarisation, 3 runs (12 atoms, 360 k-points, spin-polarised): 5 s each on one H100 GPU, summing to 14 s.", "HSE06 single point (12 atoms, 72 k-points, spin-polarised): 7.2 min on 16 vCPUs (Intel Xeon).", "HSE06 DFPT permittivity and Born charges with their ground state (12 atoms, 72 k-points, further k-points of its own for the field's response, spin-polarised): 4.9 min on 32 vCPUs (AMD EPYC).", "PBEsol+U single point, 5 runs (spin-polarised): from 33 s (24 atoms, 3×3×3 k-mesh, light settings) to 76 s (24 atoms, 36 k-points) on 4 vCPUs, summing to 4.2 min.", "PBEsol+U single point (24 atoms, 150 k-points, spin-polarised): 41 s on 16 vCPUs (AMD EPYC).", "PBEsol+U search for the lowest filling of the orbitals, 2 runs (24 atoms, 8 k-points, spin-polarised, light settings): 19 to 38 s each on 4 vCPUs (Intel Xeon 6975P-C).", "PBEsol+U relaxation (24 atoms, 36 k-points, spin-polarised, 6 steps): 58 s on 4 vCPUs (Intel Xeon 6975P-C).", "PBEsol+U single point with band energies, 3 runs (12 atoms, 288 k-points, spin-polarised): from 1.9 min (bands at 15 k-points) to 1.9 min (bands at 22 k-points) on 4 vCPUs, summing to 5.8 min.", "PBEsol+U DFPT Γ-point phonons, permittivity and Born charges with their ground state (12 atoms, 160 k-points, further k-points of its own for the field's response, spin-polarised): 10 s on one H100 GPU.", "Together these used 21 vCPU-hours and 24 s of an H100."]}}